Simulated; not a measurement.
{"formula": "TlCeIn2Cl6", "space_group": "R3", "property": "relaxed structure and formation energy", "method": {"name": "r²SCAN+U (U = 1 eV on Ce)", "program": "dft", "known_error": "On oxides and halides of Ce and uranium in our tests, it missed measured formation enthalpies by 0.04 eV per atom on average."}, "notes": ["A learned potential took the relaxation's first steps, and DFT finished it. No distortion of lower symmetry was looked for, except any that an order of spins or orbitals brings, so the crystal may be unstable against one.", "The values with spin–orbit coupling rest on a further run, with no atom moved and the spins started along c. All the others leave it out.", "The hull is built from a list of measured and predicted phases of these elements, in the same method. Most of those were relaxed by a learned potential and then loosely by DFT, which in a few left the potential's cell as it was.", "The energies of the metals with a U, and of O₂, F₂ and Cl₂, each have a shift that is fitted to measured formation enthalpies.", "A label such as In1 counts that element's sites, in the structure's order.", "The formation energy is relative to hcp Tl, Ce's fitted energy, tetragonal In and Cl₂'s fitted energy.", "Our list of phases has no other structure of this formula, so none was compared.", "The electrons with a U may settle in several states, and this is the lowest that a search found in this cell. The moment on Ce is the spin alone, without the orbital moment, which opposes the spin and is usually larger.", "The formation energy isn't corrected for spin–orbit coupling.", "In our tests on UO₂, CeO₂ and CeF₃, the gap in r²SCAN+U was about 1 to 3 eV too narrow (against the measured gaps in Chen and Kaltsoyannis, J. Phys. Chem. C 126, 11426, 2022; Lukens et al., Chemical Science, 2023; and Itoh et al., Journal of Luminescence, 2009).", "r²SCAN+U can choose the wrong magnetic order, or give one to a crystal that really has none."], "caution": "Some of these results are doubtful; see the notes after them.", "structure": {"cell": {"a": 8.046, "c": 18.245}, "sites": [["Tl", "3a", 0, 0, 0], ["Ce", "3a", 0, 0, 0.4806], ["In", "3a", 0, 0, 0.2572], ["In", "3a", 0, 0, 0.771], ["Cl", "9b", 0, 0.4073, 0.218], ["Cl", "9b", 0.0754, 0.6663, 0.0447]], "relaxed_in": "r²SCAN+U (U = 1 eV on Ce)", "before_relaxation": {"source": "a calculated one from the Alexandria database", "space_group": "R3", "cell": {"a": 7.934, "c": 20.143}, "sites": [["Tl", "3a", 0, 0, 0], ["Ce", "3a", 0, 0, 0.4905], ["In", "3a", 0, 0, 0.2842], ["In", "3a", 0, 0, 0.7907], ["Cl", "9b", 0.0088, 0.3963, 0.2257], ["Cl", "9b", 0.0702, 0.6766, 0.067]]}}, "values": {"formation_energy_eV_per_atom": -1.671, "energy_above_hull_meV_per_atom": 54, "band_gap_eV": 2.15, "gap_is_direct": true, "least_direct_gap_eV": 2.15, "density_g_per_cm3": 3.83, "volume_Å3_per_atom": 34.09, "magnetic_order": "ferromagnetic", "kind_of_order_is_decided_in_this_method": false, "net_moment_μB_per_formula_unit": 1.0, "band_gap_with_spin_orbit_eV": 2.06, "dimensions_of_bonding": 3, "is_polar": true, "nearest_neighbours_Å": {"Ce–Cl": 2.76, "In–Cl": 3.03, "Tl–Cl": 3.14}, "neighbours": {"Tl": "6 Cl (3 at 3.14 and 3 at 3.22 Å)", "Ce": "6 Cl (3 at 2.76 and 3 at 2.79 Å) [CeCl₆ octahedron, angles 80 to 100°]", "In1": "6 Cl (3 at 3.03 and 3 at 3.35 Å)", "In2": "6 Cl (3 at 3.20 and 3 at 3.22 Å)", "Cl1": "1 Ce at 2.76 Å, 2 In at 3.20 and 3.35 Å and 1 Tl at 3.22 Å", "Cl2": "1 Ce at 2.79 Å, 2 In at 3.03 and 3.22 Å and 1 Tl at 3.14 Å"}, "lowest_mixture_of_other_formulas": [{"formula": "CeIn2Cl5", "space_group": "Pnma", "share_of_atoms": 0.4, "formation_energy_eV_per_atom": -1.845, "structure_is_by_analogy": true}, {"formula": "Tl2CeCl5", "space_group": "Pnma", "share_of_atoms": 0.4, "formation_energy_eV_per_atom": -1.983, "structure_is_from": "Alexandria"}, {"formula": "InCl", "space_group": "P2_13", "share_of_atoms": 0.2, "formation_energy_eV_per_atom": -0.968, "structure_is_from": "the Materials Project"}], "energy_above_that_mixture_meV_per_atom": 54}, "notes_on_the_results": {"notes": ["The crystal's relaxation moved far from the starting structure.", "Through its 6 Cl, Tl shares a face with 1 In, edges with 3 In, and corners with 6 Ce and 3 In. Through its 6 Cl, Ce shares a face with 1 In, edges with 3 In, and corners with 6 Tl and 3 In. Through its 6 Cl, In1 shares a face with 1 Ce, edges with 3 Tl, and corners with 3 Ce and 6 In (In–Cl–In 111 to 131°). Through its 6 Cl, In2 shares a face with 1 Tl, edges with 3 Ce, and corners with 3 Tl and 6 In (In–Cl–In 111 to 131°).", "The magnetic order is undecided, since the lowest states are too close to rank with confidence. The spins lie 7.7 Å or more apart and hardly couple, so they would be paramagnetic at all but the lowest temperatures.", "Occupations of the f shells' natural orbitals, out of 1 for each spin, with U = 1 eV on Ce: Ce, majority 1.00, 0.03 × 3, 0.01 × 3 and minority 0.02 × 3, 0.01 × 3, 0.00.", "The band gap is direct, at the zone-boundary point k = (0, 0, 1.5). Both edges of the gap belong to the majority spin. The valence bands are as high at Γ, to within 0.01 eV. The conduction bands are as low at a point near k = (0.59, −0.3, 0.56), to within 0.01 eV. Here k is in the reciprocal axes of the conventional cell."]}, "run_times": {"relaxation_and_ground_state": ["The learned potential PET-MAD, first guess at the structure, which DFT may not use (10 atoms): 11 s on 4 vCPUs (Intel Xeon).", "r²SCAN+U single point, 9 runs: from 22 s (10 atoms, 16 k-points, spin-polarised, light settings) to 1.8 min (10 atoms, 3×3×3 k-mesh, spin-polarised) on 4 vCPUs (Intel Xeon), summing to 7.6 min.", "r²SCAN+U single point, 7 runs (spin-polarised, light settings): from 30 s (20 atoms, 16 k-points) to 2.5 min (20 atoms, 64 k-points) on 16 vCPUs, summing to 7.5 min.", "r²SCAN+U search for the lowest filling of the orbitals, 2 runs (10 atoms, 2×2×2 k-mesh, spin-polarised, light settings): 34 s to 1.9 min each on 4 vCPUs (Intel Xeon).", "r²SCAN+U relaxation, 6 runs (spin-polarised): from 50 s (20 atoms, 18 k-points, 2 steps) to 12 min (20 atoms, 18 k-points, 16 steps) on 16 vCPUs, summing to 27 min.", "r²SCAN+U single point with band energies, 2 runs (10 atoms, 128 k-points, spin-polarised): 43 s (bands at 48 k-points) and 67 s (bands at 44 k-points) on 16 vCPUs (Intel Xeon).", "r²SCAN+U single point with band energies (10 atoms, 3×3×3 k-mesh, bands at 16 k-points, spin-polarised): 97 s on 4 vCPUs (Intel Xeon).", "r²SCAN+U+SOC single point with band energies (10 atoms, 3×3×3 k-mesh, bands at 16 k-points): 41 s on 16 vCPUs (AMD EPYC).", "Together these used 11 vCPU-hours."]}}